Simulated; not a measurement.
{"material": "amorphous Si₅₂B₂₉P₁₉ oxide", "nominal_atomic_percent": {"B": 9.83, "O": 66.1, "P": 6.44, "Si": 17.63}, "how_its_cells_were_made": "The learned potential PET-MAD-S 1.6 cooled 6 melts of about 99 atoms (starting temperature 4300 to 4500 K) at 120 K/ps, with its pressure corrected to DFT's, to 45% of their starting temperature, and then to 300 K in a few ps. VASP, in r²SCAN+rVV10 without spin, then relaxed each glass's atoms and volume at 0 K. Springs kept the hot anions from pairing. So fast a quench leaves more disorder than a real glass has, and the composition may really crystallise or unmix.", "cell": "Number 1 of 6. One cell's values scatter about the glass's.", "atoms_in_the_cell": {"B": 10, "O": 66, "P": 6, "Si": 18}, "structure": {"method": "A learned potential's quench, last relaxed in r²SCAN+rVV10 by our DFT code.", "cubic_cell_side_angstrom": 11.203, "positions_angstrom": {"B": [[10.07, 6.78, 1.82], [6.74, 7.04, 5.45], [7.21, 2.59, 0.63], [6.6, 7.79, 7.89], [9.13, 0.13, 5.67], [4.5, 0.16, 7.64], [5.71, 1.44, 2.13], [6.48, 10.92, 6.1], [3.31, 7.38, 6.78], [1.99, 2.15, 10.87]], "O": [[8.87, 8.36, 10.12], [10.76, 9.07, 0.34], [6.52, 5.45, 2.28], [2.72, 3.63, 7.22], [2.51, 4.68, 4.79], [6.36, 7.09, 6.76], [3.89, 10.16, 7.73], [2.29, 7.15, 3.78], [9.95, 6.2, 5.24], [0.38, 5.13, 3.52], [3.52, 6.05, 6.71], [4.84, 1.1, 1.09], [5.79, 0.25, 7.14], [11.12, 7.59, 2.27], [4.19, 5.67, 9.38], [5.49, 3.83, 4.08], [11.04, 8.06, 6.62], [7.85, 4.35, 8.21], [5.38, 3.38, 7.47], [0.93, 5.61, 6.66], [4.62, 8.83, 3.46], [7.12, 3.89, 0.19], [3.67, 10.2, 0.61], [9.75, 6.78, 0.49], [7.4, 1.87, 8.43], [2.25, 9.55, 9.75], [9.76, 1.49, 9.57], [10.23, 2.92, 0.46], [1.21, 10.13, 7.35], [7.94, 10.76, 9.53], [5.04, 0.11, 9.98], [6.78, 8.13, 4.6], [2.67, 7.92, 7.83], [0.86, 2.13, 10.06], [9.89, 3.48, 6.78], [9.44, 1.38, 5.2], [10.17, 10.45, 5.83], [7.48, 2.93, 6.0], [0.77, 10.01, 2.4], [7.62, 1.58, 11.06], [2.55, 5.19, 2.12], [5.98, 6.27, 11.07], [9.37, 6.0, 2.65], [4.0, 2.21, 5.46], [3.77, 1.3, 7.86], [3.72, 8.16, 5.73], [5.86, 7.64, 9.04], [10.0, 9.81, 8.3], [10.36, 3.87, 9.32], [5.31, 1.27, 3.41], [5.71, 10.27, 5.15], [7.84, 10.99, 6.0], [3.37, 2.84, 2.86], [4.11, 7.83, 10.75], [7.01, 5.82, 4.9], [2.23, 3.19, 0.48], [7.61, 8.7, 7.87], [2.84, 1.08, 10.77], [1.88, 8.28, 0.87], [6.76, 2.26, 1.88], [6.8, 9.97, 2.84], [9.83, 5.96, 7.81], [0.04, 7.39, 9.69], [9.32, 3.84, 4.22], [4.68, 6.31, 3.94], [4.63, 4.19, 0.91]], "P": [[4.95, 6.75, 9.98], [0.57, 8.85, 1.56], [4.18, 0.33, 11.14], [10.25, 7.84, 10.64], [6.04, 9.36, 3.92], [10.58, 2.64, 10.28]], "Si": [[6.97, 3.14, 7.53], [9.03, 2.9, 5.51], [8.14, 1.14, 9.63], [2.38, 4.96, 6.39], [1.92, 5.55, 3.56], [4.5, 2.56, 3.99], [6.06, 4.94, 0.82], [2.97, 8.94, 11.04], [9.47, 4.41, 8.05], [10.92, 9.62, 6.99], [10.77, 6.48, 6.61], [3.79, 7.62, 4.21], [8.58, 9.44, 8.93], [3.21, 3.82, 1.58], [10.04, 5.26, 3.94], [5.95, 5.32, 3.78], [3.99, 2.65, 7.02], [2.48, 9.5, 8.14]]}}, "density": {"method": "The volume that VASP's r²SCAN+rVV10 gave after the learned potential's quench.", "known_error": "It was 4% from the measured density (root mean square) in 45 oxide glasses and dense films.", "g_per_cm3": 2.19}, "thermal_conductivity": {"method": "Calculated by the harmonic theory of Allen and Feldman, in r²SCAN+rVV10 without spin, by our plane-wave PAW DFT code. That relaxed the cell's atoms again at its volume, to 0.003 eV/Å, and found its force constants by perturbation theory, at 500 eV and Γ. They were interpolated to 4×4×4 wavevectors, with the long-ranged forces of the Born charges. A mode's diffusivity sums its couplings to the others by the heat flux, and we gave that sum's delta function a Gaussian's standard deviation of 1.6 meV, which is four spacings of the lower half of the modes. The modes have Bose–Einstein statistics, and the structure is frozen at every temperature. Anharmonicity, the long free paths of sound waves, any electrons' heat and a film's interfaces are left out.", "known_error": "It usually reads low, and it failed its check on films. For about 55 bulk oxide glasses at room temperature, it gave a median 0.8 of the measured value, and 0.65 to 1.1 for eight in ten. About a quarter of those were measured as diffusivities, which we multiplied by our own heat capacities. For 19 oxide and nitride films the median was 0.8 too, but that range was 0.5 to 1.6, and it predicted the changes between one laboratory's films no better than assuming none. In–Zn and In–Ga–Zn oxides read 0.45 to 0.75, and no oxide of Hf or Zr could be checked. Other temperatures are nearly unchecked, and the cold values can be much lower still, as Si₃N₄'s was at 100 K.", "at_300_k_w_per_m_k": 0.621, "along_x_y_and_z_at_300_k_w_per_m_k": [0.604, 0.635, 0.625], "by_temperature_w_per_m_k": {"100 K": 0.304, "150 K": 0.419, "200 K": 0.505, "250 K": 0.57, "300 K": 0.621, "400 K": 0.695, "500 K": 0.745, "600 K": 0.778}}, "dielectric_response": {"method": "Perturbation theory in r²SCAN+rVV10 by our DFT code, on a shifted 2×2×2 mesh, with the ions' part from the harmonic modes at Γ. One soft mode can dominate that part in a cell.", "known_error": "These weren't themselves checked against measurements. In 356 oxide cells both constants were a median 2% above those of a method in VASP, whose static constant erred by about 25% against measured oxides. That one was 1.6 to 1.8 times too high for five of nine films with much La or Zr, and only 0.4 to 0.6 of the four highest measured constants, those of Nb₂O₅, SrTa₂O₆, LaLuO₃ and a bismuth borate.", "electronic_dielectric_constant": 2.17, "static_dielectric_constant": 3.88, "mean_born_charges_e": {"B": 2.33, "O": -1.54, "P": 3.39, "Si": 3.24}}, "run_times": ["r²SCAN+rVV10 relaxation, perturbation theory with a field and Allen–Feldman sums in our DFT code (100 atoms): 416 s on 16 vCPUs (AMD EPYC)."]}